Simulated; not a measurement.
{"formula": "Ca5Ag2Au", "space_group": "I4/mcm", "property": "relaxed structure and formation energy", "method": {"name": "r²SCAN", "program": "dft", "known_error": "On alloys and other crystals with few anions or none in our tests, it missed measured formation enthalpies by 0.05 eV per atom and volumes by 1.5% on average. Its competing phases and elements may have used any of our builds. Put on one zero, their energies agreed within 0.13 meV per atom in nine of ten, but about one magnetic run in fifty ended in another state."}, "notes": ["A learned potential took the relaxation's first steps, and DFT finished it. No distortion of lower symmetry was looked for, except any that an order of spins or orbitals brings, so the crystal may be unstable against one.", "The values with spin–orbit coupling rest on a further run, with no atom moved. All the others leave it out.", "The hull is built from a list of measured and predicted phases of these elements, in the same method. Most of those were relaxed by a learned potential and then loosely by DFT, which in a few left the potential's cell as it was.", "In our tests the cohesive energies of 22 transition metals missed by 0.4 eV per atom on average, and a compound carries its elements' errors in proportion.", "The states at the Fermi level are averaged over about 0.1 eV.", "A label such as Ca1 counts that element's sites, in the structure's order.", "The formation energy is relative to fcc Ca, fcc Ag and fcc Au.", "Our list of phases has no other structure of this formula, so none was compared."], "structure": {"cell": {"a": 7.815, "c": 15.024}, "sites": [["Ca", "4c", 0, 0, 0], ["Ca", "16l", 0.1719, 0.6719, 0.1479], ["Ag", "8h", 0.3756, 0.8756, 0], ["Au", "4a", 0, 0, 0.25]], "relaxed_in": "r²SCAN", "before_relaxation": {"source": "a calculated one from the Alexandria database", "space_group": "I4/mcm", "cell": {"a": 7.871, "c": 15}, "sites": [["Ca", "4c", 0, 0, 0], ["Ca", "16l", 0.1702, 0.6702, 0.1481], ["Ag", "8h", 0.3736, 0.8736, 0], ["Au", "4a", 0, 0, 0.25]]}}, "values": {"formation_energy_eV_per_atom": -0.397, "energy_above_hull_meV_per_atom": 16, "cohesive_energy_eV_per_atom": 2.84, "band_gap_eV": 0.0, "states_at_fermi_level_per_eV_per_atom": 0.64, "unenhanced_sommerfeld_coefficient_mJ_per_K2_per_mol_of_atoms": 1.5, "density_g_per_cm3": 4.44, "volume_Å3_per_atom": 28.68, "magnetic_order": "none", "formation_energy_with_spin_orbit_eV_per_atom": -0.402, "band_gap_with_spin_orbit_eV": 0.0, "states_at_fermi_level_with_spin_orbit_per_eV_per_atom": 0.64, "dimensions_of_bonding": 3, "is_polar": false, "nearest_neighbours_Å": {"Ag–Ag": 2.75, "Ca–Ag": 3.09, "Ca–Au": 3.28}, "neighbours": {"Ca1": "4 Ag at 3.09 Å, 8 Ca at 3.65 Å and 2 Au at 3.76 Å", "Ca2": "3 Ag (1 at 3.16 and 2 at 3.23 Å), 2 Au at 3.28 Å and 10 Ca at 3.52 to 4.09 Å", "Ag": "1 Ag at 2.75 Å and 8 Ca (2 at 3.09, 2 at 3.16 and 4 at 3.23 Å)", "Au": "10 Ca (8 at 3.28 and 2 at 3.76 Å)"}, "lowest_mixture_of_other_formulas": [{"formula": "Ca5Ag3", "space_group": "I4/mcm", "share_of_atoms": 0.5, "formation_energy_eV_per_atom": -0.257, "structure_is_from": "the Materials Project"}, {"formula": "Ca5AgAu2", "space_group": "I4/mcm", "share_of_atoms": 0.5, "formation_energy_eV_per_atom": -0.569, "structure_is_from": "Alexandria"}], "energy_above_that_mixture_meV_per_atom": 16}, "notes_on_the_results": {"notes": ["The relaxed crystal is itself among the listed phases, one from Alexandria.", "No lower state came from starting with parallel or opposed spins."]}, "run_times": {"relaxation_and_ground_state": ["The learned potential PET-MAD, first guess at the structure, which DFT may not use (16 atoms): 16 s on 4 vCPUs (AMD EPYC).", "r²SCAN single point, 7 runs (16 atoms): from 14 s (75 k-points, light settings) to 57 s (3×3×3 k-mesh, spin-polarised) on 4 vCPUs (Intel Xeon), summing to 4.5 min.", "r²SCAN single point, 4 runs (16 atoms, 75 k-points, spin-polarised, light settings): 10 to 31 s each on 16 vCPUs, summing to 71 s.", "r²SCAN relaxation (16 atoms, 5×5×5 k-mesh, 4 steps): 13 s on 16 vCPUs (Intel Xeon).", "r²SCAN single point with band energies (16 atoms, 5×5×5 k-mesh, bands at 61 k-points): 29 s on 16 vCPUs (Intel Xeon).", "r²SCAN single point with density of states (16 atoms, 75 k-points, 600-point k-mesh for the density of states): 40 s on 16 vCPUs (Intel Xeon).", "r²SCAN+SOC single point with density of states (16 atoms, 75 k-points, 600-point k-mesh for the density of states): 53 s on 16 vCPUs (AMD EPYC).", "Together these used 74 vCPU-minutes."]}}